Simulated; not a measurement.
{"material": "amorphous SiO₂/largely crystalline HfO₂ with an oxide layer of 50% Al and 50% Dy", "family": "dipole layers between amorphous silica and largely crystalline hafnia", "design": {"dopant": "Al", "codopant": "Dy", "share": 50}, "added_cations_1e14_per_cm2": {"Al": 3.63, "Dy": 3.63}, "method": "Learned potentials made this structure. NEP89 quenched the two films, and PET-MAD relaxed them, and then, with every mass set to 25 u, melted the middle of the stack at 5000 K, held it at 3200 K for 4.5 ps, cooled it to 1400 K in 9 ps and then to 100 K, and relaxed it. r²SCAN in our DFT code at 500 eV (PAW, Γ point, dipole correction) then relaxed it for up to 12 steps, towards 0.12 eV/Å. Atoms tagged 0 stayed where the potentials put them, and those tagged 2 moved as one body. The undoped stacks' and crystalline oxides' values were calculated beforehand in our DFT code, with the same PAW files. A threshold shift is the vacuum step of a blank, which is the same stack with a layer of HfO₂, less this stack's. The learned potential is poor for open 4f shells, so it melted Y in place of Dy, and only the DFT relaxation tells the two apart. There Dy is trivalent, with its 4f electrons held in the core, so their levels are left out of the gap.", "check_against_measurements": "This method missed its check: for six elements, differences between mean shifts were 0.32 V off, where 0.25 was allowed and predicting no change gives 0.44. That supports a large change's direction, and not its size. The other quantities are unchecked. Measured with Al alone, in other stacks: +40 mV for each 10¹⁴/cm² (Suarez-Segovia et al., IEEE Electron Device Letters), and +0.12 V for 0.56 nm of its oxide (Zheng et al., IEEE Transactions on Electron Devices, 2022). Measured with Dy alone, in other stacks: about −0.25 V from a 1 nm cap, of which an unknown share reached the interface (Van Elshocht et al., Journal of Vacuum Science and Technology B 27, 209, 2009).", "limits": "There is no silicon channel, gate metal or fixed charge, and the layer was put at the interface by hand. The potentials have no explicit long-range electrostatics. PET-MAD's energies favour large dipoles more than r²SCAN's do, so it probably exaggerates differences between layers. The slab's free faces can set its gap. The melt's height is fixed by an assumed volume for each oxide, which the added thickness mostly repeats.", "note": "This is one small glass. Its step scatters from glass to glass by 0.6 to 1.2 V, depending on the layer, so only the mean of many is a prediction. A state's shares are as our DFT code divides it among the atoms, and another division would give other shares.", "caution": "Some of these results are doubtful; see the notes after them.", "zero_of_the_shifts": "The blank only adds HfO₂ to HfO₂, which should shift nothing, yet its vacuum step lies 0.26 ± 0.05 V from that of the stack with no layer, for an unknown cause. So the zero of these shifts is unsure by about that much, and those from the blank were mostly more negative than the measured ones. This layer's mean shift is negative from the blank and positive from the stack with no layer, so the calculation doesn't show which way it moves a threshold.", "threshold_shift_of_all_cells_V": {"mean": -0.203, "standard_error": 0.077, "cells": 127, "mean_from_the_stack_with_no_layer": 0.067}, "r2SCAN": {"vacuum_step_hafnia_less_silica_eV": -0.893, "slab_gap_eV": 4.457, "highest_filled_state_shares": {"Si": 0.0, "O": 0.95, "Hf": 0.04, "Dy": 0.0, "Al": 0.0}, "lowest_empty_state_shares": {"Si": 0.05, "O": 0.55, "Hf": 0.3, "Dy": 0.08, "Al": 0.02}, "threshold_shift_V": -0.355, "largest_force_left_eV_per_angstrom": 0.083, "dopants": {"Al": {"effective_coordination_number": 3.9, "oxygen_bond_angstrom": 1.771, "share_of_its_oxygens_on_Si": 0.36, "share_of_its_oxygens_on_Hf": 0.57}, "Dy": {"effective_coordination_number": 4.33, "oxygen_bond_angstrom": 2.208, "share_of_its_oxygens_on_Si": 0.56, "share_of_its_oxygens_on_Hf": 0.31}}, "Si_O_Si_bridges": 41, "oxygens_on_one_Si": 14, "O_O_bonds": 0}, "structure_from_the_learned_potentials": {"cell_angstrom": [10.5, 10.5, 29.0], "elements": "Si O O O O O O Si O Si O O Si O Si Si O O O O O O O Si O Si Si Si O Si O O Si O Si O O O Si Si O O O O O O Si Si O O O O O O Si Si O O O O O Si Si O O O O Si O Si O Si Hf O O Hf O O Hf Hf Hf O O Hf O O Hf O O O O O O Hf Hf O O Hf O O O O O O O O Hf O O Hf O O Hf Hf O O Hf O O O O O O Hf O Hf O O O Hf O O O Hf Hf Hf Hf O O O O O Hf Hf O Dy O O O Al Al Dy Al O O O O O O Dy O Al Dy O", "tags": "11101010101011101001100101010110001111101001011000011100110100110100000121111222111222112121221211121112111222122122121122212111121221212121222211111111111111111111", "positions_angstrom": [[7.646, 3.802, 12.067], [9.309, 7.827, 15.787], [1.655, 3.122, 12.155], [4.388, 4.452, 6.317], [2.085, 7.884, 12.258], [7.135, 4.186, 6.25], [4.092, 2.731, 14.005], [8.097, 5.47, 6.626], [8.568, 2.526, 12.346], [2.338, 1.19, 6.062], [6.438, 1.063, 10.093], [5.652, 2.505, 7.695], [5.521, 7.611, 9.907], [6.816, 6.62, 10.172], [9.632, 5.865, 12.582], [0.326, 8.301, 8.686], [8.205, 9.79, 11.348], [5.387, 7.601, 8.295], [7.51, 8.94, 7.228], [6.247, 0.406, 12.61], [4.177, 5.331, 13.521], [2.685, 3.723, 8.029], [7.8, 0.941, 7.819], [1.168, 4.155, 10.966], [9.202, 10.196, 5.673], [6.692, 10.316, 11.15], [0.176, 9.542, 6.004], [2.46, 7.148, 10.746], [9.549, 5.746, 5.925], [5.09, 4.061, 13.792], [9.379, 7.4, 12.048], [5.148, 8.707, 6.033], [6.307, 1.23, 8.466], [0.181, 9.492, 7.618], [1.45, 9.462, 12.5], [6.629, 1.838, 14.897], [9.489, 8.302, 9.585], [4.066, 7.204, 10.518], [7.296, 5.256, 9.366], [5.132, 10.328, 6.289], [8.202, 5.131, 12.884], [1.743, 5.409, 6.089], [5.978, 4.854, 8.531], [2.096, 5.545, 10.762], [0.517, 6.892, 7.896], [3.37, 1.85, 9.818], [4.0, 9.802, 15.722], [0.481, 6.482, 6.322], [0.49, 7.967, 5.537], [2.345, 2.781, 5.604], [3.814, 0.568, 5.744], [5.838, 9.052, 10.605], [1.654, 8.114, 9.69], [10.285, 4.893, 11.438], [2.765, 4.144, 6.459], [6.256, 7.944, 6.964], [7.637, 4.146, 10.474], [7.803, 9.976, 14.8], [8.501, 5.274, 8.201], [6.055, 3.616, 12.539], [6.557, 0.323, 5.626], [7.849, 10.387, 6.557], [6.556, 0.347, 14.263], [0.236, 9.657, 11.403], [1.267, 0.123, 5.432], [1.041, 3.105, 9.695], [5.297, 0.058, 7.915], [2.272, 2.344, 8.775], [1.971, 1.234, 7.645], [5.749, 4.013, 7.141], [7.004, 6.656, 6.346], [9.411, 8.739, 11.138], [10.077, 2.169, 23.133], [3.219, 0.736, 16.062], [7.163, 3.816, 19.925], [0.55, 5.806, 19.517], [9.856, 0.488, 19.807], [3.679, 3.918, 23.559], [2.237, 7.416, 22.038], [4.828, 5.666, 23.126], [3.057, 3.841, 18.246], [7.292, 9.37, 17.635], [4.769, 0.159, 19.515], [10.076, 5.668, 23.141], [6.077, 5.667, 21.541], [6.119, 0.416, 23.507], [0.359, 2.319, 19.546], [2.015, 3.746, 19.956], [8.928, 7.419, 23.568], [2.538, 3.768, 16.219], [8.931, 0.425, 23.568], [1.967, 0.399, 19.886], [8.929, 3.917, 23.563], [4.826, 9.163, 23.131], [0.521, 9.195, 19.408], [0.827, 9.161, 21.556], [4.086, 6.355, 16.396], [7.457, 3.146, 16.108], [10.026, 4.118, 19.476], [0.87, 3.92, 23.506], [7.191, 7.411, 19.907], [1.958, 9.177, 17.863], [9.581, 2.173, 17.73], [3.355, 9.165, 21.744], [10.037, 7.454, 19.26], [10.004, 9.825, 17.609], [3.107, 7.403, 17.936], [8.606, 2.169, 21.744], [0.871, 0.418, 23.506], [7.492, 7.418, 22.034], [2.086, 5.654, 18.179], [3.679, 7.416, 23.558], [10.078, 9.167, 23.143], [6.292, 5.577, 19.356], [8.606, 9.17, 21.757], [3.351, 5.666, 21.742], [8.521, 0.5, 18.26], [0.834, 2.167, 21.55], [4.854, 7.313, 18.942], [7.21, 0.464, 19.849], [0.825, 5.671, 21.554], [3.358, 2.165, 21.749], [6.12, 3.923, 23.506], [5.873, 2.211, 19.416], [3.68, 0.414, 23.562], [6.045, 9.01, 19.256], [1.213, 2.074, 14.846], [4.265, 2.171, 18.114], [4.73, 4.299, 19.274], [7.494, 0.419, 22.04], [2.067, 7.54, 19.87], [8.604, 5.669, 21.753], [6.119, 7.413, 23.502], [0.298, 3.102, 16.396], [7.49, 3.919, 22.034], [3.212, 0.437, 18.307], [4.826, 2.166, 23.138], [10.003, 4.887, 16.531], [6.08, 2.173, 21.556], [6.745, 5.116, 17.408], [0.87, 7.418, 23.516], [6.08, 9.162, 21.549], [2.241, 3.916, 22.033], [2.243, 0.415, 22.035], [6.013, 4.409, 15.126], [2.815, 6.643, 14.519], [0.067, 5.946, 13.91], [1.308, 7.055, 16.054], [4.366, 9.332, 17.263], [2.909, 2.332, 15.269], [7.715, 8.582, 15.96], [3.532, 1.865, 11.893], [5.823, 5.98, 16.132], [0.59, 9.867, 13.83], [9.185, 2.668, 15.163], [2.957, 8.793, 15.042], [1.621, 2.192, 17.939], [5.208, 10.11, 14.754], [6.53, 7.415, 15.597], [10.27, 1.691, 13.296], [6.994, 2.0, 17.688], [10.231, 6.348, 15.632], [0.66, 9.155, 15.91], [2.576, 0.074, 12.299]]}, "structure_after_r2SCAN": {"cell_angstrom": [10.5, 10.5, 29.0], "elements": "Si O O O O O O Si O Si O O Si O Si Si O O O O O O O Si O Si Si Si O Si O O Si O Si O O O Si Si O O O O O O Si Si O O O O O O Si Si O O O O O Si Si O O O O Si O Si O Si Hf O O Hf O O Hf Hf Hf O O Hf O O Hf O O O O O O Hf Hf O O Hf O O O O O O O O Hf O O Hf O O Hf Hf O O Hf O O O O O O Hf O Hf O O O Hf O O O Hf Hf Hf Hf O O O O O Hf Hf O Dy O O O Al Al Dy Al O O O O O O Dy O Al Dy O", "tags": "11101010101011101001100101010110001111101001011000011100110100110100000121111222111222112121221211121112111222122122121122212111121221212121222211111111111111111111", "positions_angstrom": [[7.681, 3.708, 11.988], [9.358, 7.747, 15.603], [1.721, 3.054, 12.078], [4.388, 4.452, 6.317], [2.082, 7.799, 12.201], [7.135, 4.186, 6.25], [4.149, 2.632, 13.912], [8.097, 5.47, 6.626], [8.581, 2.41, 12.206], [2.338, 1.19, 6.062], [6.446, 1.04, 10.08], [5.652, 2.505, 7.695], [5.526, 7.585, 9.902], [6.822, 6.6, 10.171], [9.658, 5.781, 12.512], [0.326, 8.301, 8.686], [8.212, 9.734, 11.328], [5.387, 7.601, 8.295], [7.51, 8.94, 7.228], [6.246, 0.383, 12.548], [4.212, 5.223, 13.355], [2.685, 3.723, 8.029], [7.8, 0.941, 7.819], [1.201, 4.097, 10.92], [9.202, 10.196, 5.673], [6.709, 10.28, 11.112], [0.176, 9.542, 6.004], [2.468, 7.091, 10.69], [9.549, 5.746, 5.925], [5.126, 3.964, 13.666], [9.378, 7.322, 12.004], [5.148, 8.707, 6.033], [6.307, 1.23, 8.466], [0.181, 9.492, 7.618], [1.487, 9.387, 12.391], [6.701, 1.792, 14.796], [9.471, 8.249, 9.551], [4.075, 7.158, 10.493], [7.302, 5.246, 9.357], [5.132, 10.328, 6.289], [8.245, 5.02, 12.836], [1.743, 5.409, 6.089], [5.978, 4.854, 8.531], [2.112, 5.491, 10.695], [0.517, 6.892, 7.896], [3.409, 1.86, 9.771], [4.046, 9.676, 15.565], [0.481, 6.482, 6.322], [0.49, 7.967, 5.537], [2.345, 2.781, 5.604], [3.814, 0.568, 5.744], [5.834, 9.029, 10.584], [1.67, 8.093, 9.661], [10.307, 4.821, 11.364], [2.765, 4.144, 6.459], [6.256, 7.944, 6.964], [7.669, 4.108, 10.414], [7.881, 9.922, 14.647], [8.501, 5.274, 8.201], [6.089, 3.506, 12.422], [6.557, 0.323, 5.626], [7.849, 10.387, 6.557], [6.615, 0.306, 14.177], [0.24, 9.581, 11.332], [1.267, 0.123, 5.432], [1.023, 3.052, 9.654], [5.297, 0.058, 7.915], [2.272, 2.344, 8.775], [1.971, 1.234, 7.645], [5.749, 4.013, 7.141], [7.004, 6.656, 6.346], [9.403, 8.67, 11.108], [10.09, 2.073, 22.904], [3.231, 0.596, 15.867], [7.18, 3.738, 19.707], [0.567, 5.698, 19.293], [9.862, 0.389, 19.596], [3.692, 3.822, 23.33], [2.25, 7.321, 21.809], [4.841, 5.57, 22.897], [3.094, 3.756, 18.03], [7.324, 9.283, 17.42], [4.778, 0.075, 19.316], [10.088, 5.572, 22.912], [6.09, 5.571, 21.312], [6.132, 0.32, 23.278], [0.397, 2.203, 19.323], [2.054, 3.628, 19.728], [8.94, 7.324, 23.339], [2.538, 3.704, 16.0], [8.944, 0.329, 23.339], [1.968, 0.329, 19.663], [8.941, 3.821, 23.334], [4.839, 9.068, 22.902], [0.533, 9.103, 19.194], [0.84, 9.066, 21.327], [4.127, 6.22, 16.221], [7.554, 3.131, 15.973], [10.064, 4.004, 19.259], [0.883, 3.824, 23.277], [7.213, 7.335, 19.674], [1.993, 9.092, 17.671], [9.621, 2.078, 17.499], [3.368, 9.069, 21.515], [10.072, 7.355, 19.018], [10.032, 9.746, 17.401], [3.121, 7.306, 17.75], [8.619, 2.074, 21.515], [0.884, 0.322, 23.277], [7.505, 7.323, 21.805], [2.119, 5.549, 17.986], [3.692, 7.32, 23.329], [10.091, 9.072, 22.914], [6.317, 5.506, 19.15], [8.618, 9.075, 21.528], [3.364, 5.571, 21.514], [8.54, 0.414, 18.048], [0.847, 2.072, 21.321], [4.875, 7.209, 18.741], [7.223, 0.367, 19.622], [0.838, 5.575, 21.325], [3.371, 2.07, 21.52], [6.133, 3.827, 23.277], [5.9, 2.139, 19.193], [3.693, 0.319, 23.333], [6.058, 8.927, 19.032], [1.251, 1.95, 14.684], [4.301, 2.081, 17.878], [4.763, 4.218, 19.031], [7.506, 0.324, 21.811], [2.086, 7.445, 19.65], [8.617, 5.574, 21.524], [6.132, 7.317, 23.273], [0.34, 3.025, 16.195], [7.503, 3.824, 21.805], [3.238, 0.353, 18.108], [4.839, 2.071, 22.91], [9.957, 4.788, 16.366], [6.093, 2.077, 21.327], [6.822, 5.033, 17.207], [0.882, 7.323, 23.287], [6.093, 9.067, 21.32], [2.254, 3.82, 21.804], [2.255, 0.32, 21.806], [6.065, 4.334, 14.97], [2.811, 6.482, 14.379], [0.142, 5.853, 13.802], [1.339, 6.951, 15.95], [4.409, 9.222, 17.106], [2.93, 2.219, 15.129], [7.761, 8.496, 15.773], [3.608, 1.771, 11.825], [5.867, 5.898, 15.948], [0.653, 9.813, 13.72], [9.252, 2.595, 14.95], [3.04, 8.634, 14.882], [1.665, 2.089, 17.702], [5.299, 10.024, 14.676], [6.578, 7.327, 15.402], [10.283, 1.568, 13.162], [7.05, 1.949, 17.506], [10.258, 6.26, 15.513], [0.715, 9.05, 15.755], [2.623, -0.026, 12.143]]}, "notes_on_the_results": {"known_limit": "Where our DFT code holds a lanthanide's 4f shell in the core, it uses pslibrary's PAW files with an added f projector. That projector was set by agreement with VASP, so a repeat in VASP isn't wholly independent. "}, "run_times": ["melt and quench of 2 cells with the learned potential PET-MAD, 64 runs (164 atoms): 2,225 to 6,183 s each on 4 vCPUs (AMD EPYC, Intel Xeon).", "r²SCAN relaxation in our DFT code, 128 runs (164 atoms): 113 to 864 s each on 16 vCPUs (AMD EPYC, Intel Xeon).", "HSE06 single point in our DFT code, 4 runs (164 atoms): 510 to 821 s each on 16 vCPUs (AMD EPYC, Intel Xeon)."]}